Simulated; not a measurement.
{"formula": "Ba4Ga2Al3", "space_group": "C2/m", "property": "electric field gradients and quadrupole couplings", "method": {"name": "r²SCAN", "program": "dft", "known_error": "These runs use the DFT code's usual PAW data, as the ground state did."}, "notes": ["The gradients are for atoms at rest. Vzz is the tensor's principal value of largest size. A coupling is the size of eQVzz/h, for the isotope's tabulated quadrupole moment Q (Stone, IAEA, INDC(NDS)-0833, 2021). A site's number counts its element's sites in the structure's order.", "The gradients are those of the magnetic state, whose order, uneven filling of the orbitals or slight distortion can give a site a gradient or an asymmetry that the structure's symmetry forbids. Where it makes a site's atoms differ, the largest is given. An NQR line leaves out the hyperfine field of that order, which would split it."], "caution": "Some of these results are doubtful; see the notes after them.", "values": {"sites": {"Ba1": {"Vzz_1e21_V_per_m2": 8.15, "asymmetry": 0.25, "isotope": "137Ba", "quadrupole_coupling_size_MHz": 46.5, "highest_NQR_line_MHz": 23.5}, "Ba2": {"Vzz_1e21_V_per_m2": 8.98, "asymmetry": 0.15, "isotope": "137Ba", "quadrupole_coupling_size_MHz": 51.3, "highest_NQR_line_MHz": 25.7}, "Ga": {"Vzz_1e21_V_per_m2": 5.25, "asymmetry": 0.2, "isotope": "69Ga", "quadrupole_coupling_size_MHz": 21.7, "highest_NQR_line_MHz": 10.9}, "Al1": {"Vzz_1e21_V_per_m2": -1.79, "asymmetry": 0.1, "Vzz_axis": "at 20° to its shortest bond (to Al)", "isotope": "27Al", "quadrupole_coupling_size_MHz": 6.35, "highest_NQR_line_MHz": 1.9}, "Al2": {"Vzz_1e21_V_per_m2": 0.79, "asymmetry": 0.17, "Vzz_axis": "at 54° to its shortest bond (to Ga)", "isotope": "27Al", "quadrupole_coupling_size_MHz": 2.8, "highest_NQR_line_MHz": 0.836}}}, "structure": {"cell": {"a": 17.63, "b": 4.321, "c": 8.012, "beta": 106.13}, "sites": [["Ba", "4i", 0.2434, 0, 0.2068], ["Ba", "4i", 0.4254, 0, 0.6168], ["Ga", "4i", 0.402, 0, 0.0273], ["Al", "2a", 0, 0, 0], ["Al", "4i", 0.0898, 0, 0.7734]], "relaxed_in": "r²SCAN", "starting_structure": "a calculated one from the Alexandria database"}, "ground_state": {"method": "r²SCAN", "program": "dft", "energy_above_hull_meV_per_atom": 93, "magnetic_order": "ferromagnetic", "kind_of_order_is_decided_in_this_method": false}, "notes_on_the_results": {"notes": ["At Ba1, Ba2 and Ga, a coarser mesh of k-points may change the gradient by up to a quarter, or by 0.04 × 10²¹ V/m² where it is small.", "The remaining notes are on the crystal's structure and ground state.", "The crystal lies 93 meV per atom above another structure of this formula, one from our own calculations in space group P6_3/mmc.", "The magnetic order is undecided, since a rougher run with opposed spins, which are slight within the atomic spheres, ended near or below parallel spins and wasn't followed up. DFT often gives a metal weak moments that the real one lacks, so this one's may not be real."]}, "run_times": {"this_property": ["r²SCAN single point with electric field gradients (9 atoms, 1,440 k-points, spin-polarised): 2.4 min on 16 vCPUs (Intel Xeon).", "r²SCAN single point with electric field gradients on a coarser k-mesh as a check (9 atoms, 756 k-points, spin-polarised): 1.7 min on 16 vCPUs (Intel Xeon).", "Together these used 65 vCPU-minutes."]}}